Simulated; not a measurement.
{"formula": "V7Os", "space_group": "I4/mmm", "property": "orbital make-up of the electronic states", "method": {"name": "r²SCAN, with Löwdin's projections of the states", "program": "our DFT code", "known_error": "In our tests on 61 crystals, our DFT code and VASP agreed within 0.05 eV on a centre and 1 point on a share nine times in ten, but another choice of orbitals often changes a share by 10 to 60% of itself, and typically moves a centre by 0.1 eV, or by 0.3 for an early metal's d and 0.7 for a metal's p."}, "notes": ["Our DFT code projects the states on free atoms' orbitals, made orthogonal by Löwdin's method, and our own script averages over energy, so counts and shares are approximate.", "A shell's centre is the mean energy of the middle 80% of its filled states, over all its element's atoms, and its marks are the means around their 10% and 90% points. Its count includes its share of the bonds, so a formally empty shell has one too.", "Energies are from the Fermi level, and states are counted down to −12 eV, or −17 for V 3d. A shell may have gaps between its marks, so its centre is a mean and needn't be a level. Weight in a distant band can pull a mark far out, and the centre too.", "Densities of states are of both spins, and are converged to about 5%, except beside narrow peaks and in dips. Those at the Fermi level are averaged over about 0.1 eV, so beside a steep edge they take in its tail.", "The rest of the states lies in shells that aren't named, such as most elements' outer s, or in no orbital, as between the atoms. Most metals' empty p shells aren't projected on, so their neighbours' counts and shares take in part of that weight.", "These states are calculated without spin–orbit coupling, which would split Os 5d."], "caution": "The crystal's structure or ground state is in some doubt; see the notes after the results.", "structure": {"cell": {"a": 4.219, "c": 11.898}, "sites": [["V", "2a", 0, 0, 0], ["V", "4e", 0, 0, 0.2462], ["V", "8g", 0, 0.5, 0.1251], ["Os", "2b", 0, 0, 0.5]], "relaxed_in": "r²SCAN", "starting_structure": "a calculated one from the Alexandria database"}, "values": {"filled_shells": {"V 3d": {"electrons_per_atom": 4.0, "centre_eV": -1.47, "lower_mark_eV": -3.5, "upper_mark_eV": -0.3}, "Os 5d": {"electrons_per_atom": 7.0, "centre_eV": -3.27, "lower_mark_eV": -4.3, "upper_mark_eV": -1.4}}, "states_at_the_fermi_level_per_eV_per_atom": 1.02, "mean_states_per_eV_per_atom_in_ranges_from_the_fermi_level": {"−1.5 to 0 eV": 1.57, "−0.3 to 0 eV": 1.37, "0 to 0.3 eV": 0.85, "0 to 1.5 eV": 0.69}, "shares_at_the_fermi_level_percent": {"V 3d": 83, "Os 5d": 3, "the rest": 14}, "states_at_the_fermi_level_per_eV_per_atom_of_its_element": {"V 3d": 0.98, "Os 5d": 0.23}}, "ground_state": {"method": "r²SCAN", "program": "our DFT code", "energy_above_hull_meV_per_atom": 0, "magnetic_order": "antiferromagnetic", "kind_of_order_is_decided_in_this_method": false}, "notes_on_the_results": {"notes": ["Within 1.5 eV of the Fermi level the density of states, per eV and atom and averaged over about 0.1 eV, is highest (1.87) at −0.40 eV. It stays above half of that from −1.58 to +0.08 eV, which reaches beyond those 1.5 eV. Within 1.5 eV of the Fermi level it is lowest (0.43) at +0.70 eV.", "The remaining notes are on the crystal's structure and ground state.", "The magnetic order is undecided, since the lowest states are too close to rank with confidence. DFT often gives a metal weak moments that the real one lacks, so this one's may not be real."]}, "run_times": {"this_property": ["Our DFT code, r²SCAN single point with density of states (16 atoms, 243 k-points, 1,536-point k-mesh for the density of states, spin-polarised): 77 s on 16 vCPUs (Intel Xeon)."]}}